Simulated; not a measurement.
{"formula": "MgNi4CoO8", "space_group": "P-1", "property": "a calculation that gave no result", "of": {"calculation": "magnetocrystalline anisotropy", "settings": {"functional": "r2SCAN", "self-consistent": false}}, "method": {"name": "magnetocrystalline anisotropy, for the crystal as relaxed in r²SCAN+U (U = 2.4 eV on Ni and 2.3 eV on Co)", "program": "dft"}, "notes": ["The remaining notes are on the crystal's structure and ground state.", "In our tests on oxides, the gap in r²SCAN with a U missed measured ones by 0.5 eV on average, and was about as often too wide as too narrow.", "r²SCAN+U can choose the wrong magnetic order, or give one to a crystal that really has none."], "caution": "The crystal's structure or ground state is in some doubt; see the notes after the results.", "structure": {"cell": {"a": 5.733, "b": 5.815, "c": 5.828, "alpha": 89.69, "beta": 119.52, "gamma": 119.59}, "sites": [["Mg", "1a", 0, 0, 0], ["Ni", "1d", 0.5, 0, 0], ["Ni", "1f", 0.5, 0, 0.5], ["Ni", "1g", 0, 0.5, 0.5], ["Ni", "1h", 0.5, 0.5, 0.5], ["Co", "1b", 0, 0, 0.5], ["O", "2i", 0.0009, 0.7749, 0.7273], ["O", "2i", 0.0441, 0.7941, 0.2951], ["O", "2i", 0.4634, 0.2097, 0.7086], ["O", "2i", 0.5011, 0.2276, 0.2726]], "relaxed_in": "r²SCAN+U (U = 2.4 eV on Ni and 2.3 eV on Co)", "starting_structure": "a calculated one from the Materials Project"}, "ground_state": {"method": "r²SCAN+U", "program": "dft", "energy_above_hull_meV_per_atom": 30, "magnetic_order": "ferrimagnetic"}, "notes_on_the_results": {"notes": ["The anisotropy is not settled, since the spins' response to spin–orbit coupling comes out unstable. An unstable response may be the method's fault, or the calculated collinear order may be no minimum.", "The remaining notes are on the crystal's structure and ground state.", "Learned potentials relaxed some other structures of this formula and put them higher, and DFT didn't calculate them, so one may still be lower."]}, "run_times": {"this_calculation": ["r²SCAN single point with force-theorem magnetic anisotropy, stopped by an error, 3 runs (14 atoms, 4×4×4 k-mesh, spin-polarised): 34 to 75 s each on 16 vCPUs (AMD EPYC), summing to 2.5 min."]}}